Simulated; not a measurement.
{"material": "amorphous Sn₄₃Ga₃₆In₂₁ oxide", "nominal_atomic_percent": {"Ga": 13.26, "In": 7.73, "O": 63.17, "Sn": 15.84}, "how_its_cells_were_made": "The learned potential PET-MAD-S 1.6 cooled 6 melts of about 101 atoms (starting temperature 3400 to 3800 K) at 76 to 83 K/ps, with its pressure corrected to DFT's, to 45% of their starting temperature, and then to 300 K in a few ps. VASP, in r²SCAN+rVV10 without spin, then relaxed each glass's atoms and volume at 0 K. Springs kept the hot anions from pairing. So fast a quench leaves more disorder than a real glass has, and the composition may really crystallise or unmix.", "cell": "Number 6 of 6. One cell's values scatter about the glass's.", "atoms_in_the_cell": {"Ga": 14, "In": 8, "O": 65, "Sn": 16}, "structure": {"method": "A learned potential's quench, last relaxed in r²SCAN+rVV10 by our DFT code.", "cubic_cell_side_angstrom": 10.876, "positions_angstrom": {"Ga": [[9.33, 4.99, 9.85], [8.67, 0.2, 1.75], [5.6, 5.45, 1.23], [7.84, 8.04, 0.33], [6.35, 9.96, 2.92], [8.02, 9.91, 5.93], [9.39, 2.98, 7.49], [4.24, 7.53, 3.04], [4.65, 8.48, 0.4], [6.34, 6.5, 9.3], [4.76, 2.1, 9.76], [1.09, 10.18, 7.33], [1.36, 6.37, 1.95], [3.41, 0.11, 2.52]], "In": [[2.48, 2.33, 5.85], [9.76, 10.65, 9.34], [4.57, 10.14, 5.48], [0.15, 1.67, 1.49], [1.33, 2.38, 9.14], [6.03, 2.37, 2.23], [3.26, 5.11, 10.35], [10.02, 8.46, 2.85]], "O": [[6.24, 8.27, 10.18], [4.9, 0.02, 3.58], [3.45, 8.51, 9.77], [10.86, 5.56, 2.84], [8.3, 3.63, 8.85], [4.64, 9.42, 7.42], [7.68, 0.46, 9.35], [2.56, 6.04, 8.5], [6.85, 0.44, 1.81], [1.06, 3.48, 1.5], [3.5, 6.79, 6.04], [1.86, 0.97, 3.13], [9.18, 8.62, 9.96], [6.6, 2.2, 4.23], [0.1, 4.31, 9.22], [3.25, 3.09, 9.81], [0.85, 6.08, 5.65], [10.42, 10.64, 2.45], [2.53, 6.67, 3.32], [2.1, 3.74, 4.3], [5.37, 5.26, 10.22], [3.91, 4.44, 1.54], [8.96, 1.93, 2.45], [5.54, 8.61, 2.09], [4.24, 6.84, 1.2], [8.97, 4.26, 3.91], [10.68, 2.31, 4.59], [4.16, 1.26, 5.87], [7.13, 5.74, 6.02], [4.73, 3.8, 6.05], [5.27, 6.67, 7.83], [8.12, 6.33, 8.86], [8.34, 9.19, 1.72], [4.03, 1.8, 1.92], [10.25, 4.3, 6.52], [1.63, 6.16, 0.16], [4.61, 0.21, 9.85], [6.91, 9.13, 4.52], [6.5, 0.18, 6.33], [8.65, 6.9, 3.19], [1.84, 3.47, 7.37], [10.32, 1.64, 8.38], [1.4, 0.43, 5.88], [7.49, 9.21, 7.67], [1.96, 8.61, 6.9], [8.86, 8.05, 5.86], [7.28, 6.39, 0.94], [6.14, 2.54, 0.07], [10.16, 9.73, 7.5], [3.31, 9.82, 1.1], [0.45, 8.98, 4.41], [9.09, 0.16, 4.87], [9.73, 6.28, 0.31], [0.8, 9.42, 9.82], [0.6, 8.05, 1.51], [8.88, 3.83, 0.46], [6.69, 4.36, 2.28], [9.43, 0.99, 0.18], [5.73, 1.87, 8.18], [3.42, 8.88, 4.23], [8.05, 2.5, 6.33], [10.75, 6.93, 8.44], [2.15, 0.4, 8.38], [1.47, 1.09, 10.86], [5.49, 6.6, 4.12]], "Sn": [[2.59, 10.4, 10.16], [3.54, 7.74, 7.9], [1.94, 7.69, 5.02], [9.05, 7.91, 7.9], [7.44, 7.13, 4.69], [2.71, 3.18, 2.45], [8.62, 2.28, 4.39], [5.15, 5.69, 5.99], [7.97, 2.28, 10.27], [8.67, 5.16, 2.02], [0.08, 4.45, 4.54], [0.25, 0.22, 4.31], [5.95, 2.2, 6.18], [0.9, 5.28, 7.6], [0.24, 7.58, 10.42], [6.06, 10.6, 8.37]]}}, "density": {"method": "The volume that VASP's r²SCAN+rVV10 gave after the learned potential's quench.", "known_error": "It was 4% from the measured density (root mean square) in 45 oxide glasses and dense films.", "g_per_cm3": 6.24}, "thermal_conductivity": {"method": "Calculated by the harmonic theory of Allen and Feldman, in r²SCAN+rVV10 without spin, by our plane-wave PAW DFT code. That relaxed the cell's atoms again at its volume, to 0.003 eV/Å, and found its force constants by perturbation theory, at 500 eV and Γ. They were interpolated to 4×4×4 wavevectors, with the long-ranged forces of the Born charges. A mode's diffusivity sums its couplings to the others by the heat flux, and we gave that sum's delta function a Gaussian's standard deviation of 1 meV, which is four spacings of the lower half of the modes. The modes have Bose–Einstein statistics, and the structure is frozen at every temperature. Anharmonicity, the long free paths of sound waves, any electrons' heat and a film's interfaces are left out.", "known_error": "It usually reads low, and it failed its check on films. For about 55 bulk oxide glasses at room temperature, it gave a median 0.8 of the measured value, and 0.65 to 1.1 for eight in ten. About a quarter of those were measured as diffusivities, which we multiplied by our own heat capacities. For 19 oxide and nitride films the median was 0.8 too, but that range was 0.5 to 1.6, and it predicted the changes between one laboratory's films no better than assuming none. In–Zn and In–Ga–Zn oxides read 0.45 to 0.75, and no oxide of Hf or Zr could be checked. Other temperatures are nearly unchecked, and the cold values can be much lower still, as Si₃N₄'s was at 100 K.", "at_300_k_w_per_m_k": 0.858, "along_x_y_and_z_at_300_k_w_per_m_k": [0.902, 0.833, 0.838], "by_temperature_w_per_m_k": {"100 K": 0.468, "150 K": 0.621, "200 K": 0.728, "250 K": 0.804, "300 K": 0.858, "400 K": 0.924, "500 K": 0.961, "600 K": 0.983}}, "dielectric_response": {"method": "Perturbation theory in r²SCAN+rVV10 by our DFT code, on a shifted 2×2×2 mesh, with the ions' part from the harmonic modes at Γ. One soft mode can dominate that part in a cell.", "known_error": "These weren't themselves checked against measurements. In 356 oxide cells both constants were a median 2% above those of a method in VASP, whose static constant erred by about 25% against measured oxides. That one was 1.6 to 1.8 times too high for five of nine films with much La or Zr, and only 0.4 to 0.6 of the four highest measured constants, those of Nb₂O₅, SrTa₂O₆, LaLuO₃ and a bismuth borate.", "electronic_dielectric_constant": 4.11, "static_dielectric_constant": 13.9, "mean_born_charges_e": {"Ga": 3.01, "In": 3.33, "O": -2.06, "Sn": 4.07}}, "run_times": ["r²SCAN+rVV10 relaxation, perturbation theory with a field and Allen–Feldman sums in our DFT code (103 atoms): 751 s on 16 vCPUs (AMD EPYC)."]}